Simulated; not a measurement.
{"material": "LaScO₃/La₀.₅Bi₀.₅LuO₃ on LaScO₃(001)", "family": "junctions of perovskite oxides", "design": {"substrate": "LaScO3", "face": "001", "first": "LaScO3", "second": "La0.5Bi0.5LuO3"}, "junction": "LaScO₃/La₀.₅Bi₀.₅LuO₃ on LaScO₃(001)", "structure": "perovskite", "substrate": "LaScO₃", "face": "(001)", "method": {"program": "dft", "version": "0.2.0 for most permittivities and relaxations of superlattices", "settings": "PAW at 520 eV. Each layer is relaxed in r²SCAN as a strained bulk crystal. Its band edges are those of a dielectric-dependent hybrid, which is PBE0 with its share of exact exchange set once to the inverse of the layer's electronic permittivity in r²SCAN. r²SCAN adds the shifts from a finer k-mesh and from spin–orbit coupling. The potentials at the atoms of an r²SCAN superlattice line up the two layers, whose middles are held while the interfaces relax, and the barriers are the mean of its two interfaces'."}, "check_against_measurements": {"summary": "The barrier for holes was compared with five measured junctions (Schafranek et al., 2011; Treske et al., 2015; Baniecki et al., 2017; Kim et al., 2019; Hoffmann et al., 2026), which are too few for a verdict. Two of the five are photoemission values that their authors think 0.3 and 0.4 eV too small, and two more junctions were left out since laboratories disagree. Its mean error was 0.58 eV in a value, more than the measured values' mean size of 0.34 eV, and 0.43 eV in a change between two junctions, which beats predicting no change (0.73 eV) only through one of the five. Two barriers calculated as 1.1 eV were measured as 0.16 and 0.30 eV, and one calculated as −0.54 eV as 0.15 eV. HSE06, which hadn't been chosen beforehand, did better on the same five, with 0.37 eV in a value and 0.16 eV in a change. The barrier for electrons did worse than predicting no change, with a mean error of 1.2 eV on six junctions, whose values were derived from valence offsets and gaps, or from tunnelling fits that their authors call underestimates (Kim et al., 2017 and 2019; Cho et al., 2021). Alloys and the gaps are unchecked.", "properties": {"barrier for holes": {"bar": "missed, with too few cases, an error in a change of 0.43 eV, against a bar of 0.35 and 0.73 for predicting no change, and an error in a value of 0.58 eV, against a bar of 0.17", "least_change_taken_as_resolved": "0.75 eV"}}, "failed": {"barrier for electrons": "an error in a change of 0.83 eV, against a bar of 0.13 and 0.27 for predicting no change"}}, "warnings": "An alloy is one small ordered cell, the interfaces are undoped, and the atoms don't vibrate. Whether a layer could be grown, or would relax its strain, separate or take another structure, is untested. Each bulk layer keeps a centre of inversion, so a ferroelectric is calculated unpolarised. The superlattice's free planes can polarise. In five junctions with a titanate, barring their moves in the plane changed the r²SCAN line-up by up to 0.05 eV. Relaxed in the DFT code's r²SCAN, eleven alloys' lattice constants lay from 0.1% below to 0.8% above the interpolated ones, so an alloy's strains can be out by that much. Two B cations in equal amounts are in rock-salt order, whose gap may be far from a random alloy's. The layers share an AO plane at one interface and a BO₂ plane at the other, and the barriers are the mean of the two. Those planes leave no charge even where the cations' valences differ, so any electron gas is left out.", "definitions": "The barrier for electrons is the second layer's conduction edge less the first's, and that for holes is the first's valence edge less the second's. Of the four methods, the last is the result, and the only one that the check against measurements speaks of. The substrate only sets the lattice in the plane. Strain is positive under tension, against a lattice that in an alloy is interpolated linearly between calculated ones.", "barriers_from_the_first_layer_into_the_second_eV": {"r²SCAN": {"electrons": -0.192, "holes": -0.714}, "HSE06": {"electrons": -0.614, "holes": -0.87}, "dielectric-dependent hybrid": {"electrons": -0.604, "holes": -0.911}, "that hybrid with spin–orbit coupling": {"electrons": -1.35, "holes": -0.947}}, "calculated_alignment": "straddling (type I)", "layers": [{"material": "LaScO₃", "is_an_ordered_model_of_an_alloy": false, "strains_along_the_cell_vectors_in_the_plane_percent": [0.0, 0.0], "principal_strains_in_the_plane_percent": [0.0, 0.0], "strain_along_the_growth_percent": -0.12, "mean_bonds_A": {"Sc–O": 2.104}, "mean_B_O_B_angles_degrees": {"in the plane": 149.3, "across the plane": 147.5}, "electronic_permittivity_r2scan": 4.64, "share_of_exact_exchange": 0.216, "orbitals_of_the_edges_r2scan": {"valence": {"O 2p": 0.96, "La 5p": 0.011, "La 5d": 0.019, "La 4f": 0.006}, "conduction": {"O 2p": 0.022, "Sc 3d": 0.63, "La 5d": 0.099, "La 4f": 0.249}}, "gap_eV": {"r²SCAN": 4.437, "HSE06": 5.776, "dielectric-dependent hybrid": 6.172, "that hybrid with spin–orbit coupling": 6.168}, "structure_before_relaxing_A": {"symbols": ["O", "O", "O", "O", "O", "O", "O", "O", "O", "O", "O", "O", "Sc", "Sc", "Sc", "Sc", "La", "La", "La", "La"], "cell": [[5.733, 0.0, 0.0], [0.0, 5.733, 0.0], [0.0, 0.0, 8.107]], "positions": [[1.289925, 1.576575, -0.202692], [4.156425, 1.289925, 0.202692], [1.576575, 4.443075, -0.202692], [4.443075, 4.156425, 0.202692], [0.286626, 0.0, 2.02675], [2.579874, 2.8665, 2.02675], [1.289925, 1.576575, 4.256192], [4.156425, 1.289925, 3.850808], [1.576575, 4.443075, 4.256192], [4.443075, 4.156425, 3.850808], [-0.286626, 0.0, 6.08025], [3.153126, 2.8665, 6.08025], [0.0, 0.0, 0.0], [2.8665, 2.8665, 0.0], [0.0, 0.0, 4.0535], [2.8665, 2.8665, 4.0535], [2.8665, 0.0, 2.02675], [0.0, 2.8665, 2.02675], [2.8665, 0.0, 6.08025], [0.0, 2.8665, 6.08025]]}, "structure_after_relaxing_A": {"symbols": ["O", "O", "O", "O", "O", "O", "O", "O", "O", "O", "O", "O", "Sc", "Sc", "Sc", "Sc", "La", "La", "La", "La"], "cell": [[5.733, 0.0, 0.0], [0.0, 5.733, 0.0], [0.0, 0.0, 8.097501]], "positions": [[1.182107, 1.69116, 7.6738], [4.048607, 1.17534, 0.423701], [1.684393, 4.55766, 7.6738], [4.550893, 4.04184, 0.423701], [0.56364, 0.175148, 2.024375], [2.30286, 3.041648, 2.024375], [1.182107, 1.69116, 4.472452], [4.048607, 1.17534, 3.625049], [1.684393, 4.55766, 4.472452], [4.550893, 4.04184, 3.625049], [5.16936, -0.175148, 6.073126], [3.43014, 2.691352, 6.073126], [0.0, 0.0, -0.0], [2.8665, 2.8665, -0.0], [0.0, 0.0, 4.048751], [2.8665, 2.8665, 4.048751], [2.921745, -0.229547, 2.024375], [-0.055245, 2.636953, 2.024375], [2.811255, 0.229547, 6.073126], [0.055245, 3.096047, 6.073126]]}}, {"material": "La₀.₅Bi₀.₅LuO₃", "is_an_ordered_model_of_an_alloy": true, "strains_along_the_cell_vectors_in_the_plane_percent": [-2.81, -2.81], "principal_strains_in_the_plane_percent": [-2.81, -2.81], "strain_along_the_growth_percent": 2.92, "mean_bonds_A": {"Lu–O": 2.2}, "warning": "The spin–orbit shift of a valence edge with Lu 4f in it is r²SCAN's, and is too large. In LaLuO₃ the DFT code gives 0.21 eV in r²SCAN, and 0.04 eV in the hybrid itself.", "mean_B_O_B_angles_degrees": {"in the plane": 138.5, "across the plane": 143.1}, "electronic_permittivity_r2scan": 4.95, "share_of_exact_exchange": 0.202, "orbitals_of_the_edges_r2scan": {"valence": {"O 2p": 0.762, "Lu 4f": 0.08, "La 4f": 0.006, "Bi 6s": 0.135}, "conduction": {"O 2s": 0.071, "O 2p": 0.173, "Lu 5d": 0.173, "La 5d": 0.017, "La 4f": 0.026, "Bi 6s": 0.011, "Bi 6p": 0.518}}, "gap_eV": {"r²SCAN": 3.531, "HSE06": 4.291, "dielectric-dependent hybrid": 4.657, "that hybrid with spin–orbit coupling": 3.872}, "structure_before_relaxing_A": {"symbols": ["O", "O", "O", "O", "O", "O", "O", "O", "O", "O", "O", "O", "Lu", "Lu", "Lu", "Lu", "La", "Bi", "La", "Bi"], "cell": [[5.733, 0.0, 0.0], [0.0, 5.733, 0.0], [0.0, 0.0, 8.487116]], "positions": [[1.289925, 1.576575, -0.212164], [4.156425, 1.289925, 0.212164], [1.576575, 4.443075, -0.212164], [4.443075, 4.156425, 0.212164], [0.286669, 0.0, 2.121779], [2.579831, 2.8665, 2.121779], [1.289925, 1.576575, 4.455722], [4.156425, 1.289925, 4.031394], [1.576575, 4.443075, 4.455722], [4.443075, 4.156425, 4.031394], [-0.286669, 0.0, 6.365337], [3.153169, 2.8665, 6.365337], [0.0, 0.0, 0.0], [2.8665, 2.8665, 0.0], [0.0, 0.0, 4.243558], [2.8665, 2.8665, 4.243558], [2.8665, 0.0, 2.121779], [0.0, 2.8665, 2.121779], [2.8665, 0.0, 6.365337], [0.0, 2.8665, 6.365337]]}, "structure_after_relaxing_A": {"symbols": ["O", "O", "O", "O", "O", "O", "O", "O", "O", "O", "O", "O", "Lu", "Lu", "Lu", "Lu", "La", "Bi", "La", "Bi"], "cell": [[5.733, 0.0, 0.0], [0.0, 5.733, 0.0], [0.0, 0.0, 8.586223]], "positions": [[1.081138, 1.78517, 7.943136], [3.88677, 1.038522, 0.442774], [1.84623, 4.694478, 8.143449], [4.651862, 3.94783, 0.643086], [0.634723, 0.215593, 2.146556], [2.132998, 3.078532, 2.146556], [1.081138, 1.78517, 4.936198], [3.88677, 1.038522, 3.850337], [1.84623, 4.694478, 4.735885], [4.651862, 3.94783, 3.650025], [5.098277, -0.215593, 6.439667], [3.600002, 2.654468, 6.439667], [0.0, 0.0, -0.0], [2.8665, 2.8665, -0.0], [0.0, 0.0, 4.293111], [2.8665, 2.8665, 4.293111], [2.925871, -0.242001, 2.146556], [-0.079715, 2.676708, 2.146556], [2.807129, 0.242001, 6.439667], [0.079715, 3.056292, 6.439667]]}}], "superlattice": {"thicknesses_A": {"La₀.₅Bi₀.₅LuO₃": 23.6, "LaScO₃": 26.3}, "atoms_held": [1, 3, 6, 8, 11, 14, 17, 20, 23, 26, 29, 31, 34, 36, 39, 42, 45, 48, 51, 53, 56, 59, 63, 66, 70, 73, 76, 79, 82, 85, 89, 92, 95, 98, 102, 105, 108, 111, 115, 118], "structure_before_relaxing_A": {"symbols": ["O", "O", "O", "O", "O", "O", "O", "O", "O", "O", "O", "O", "O", "O", "O", "O", "O", "O", "O", "O", "O", "O", "O", "O", "O", "O", "O", "O", "O", "O", "O", "O", "O", "Lu", "Lu", "Lu", "Lu", "Lu", "Lu", "Lu", "Lu", "Lu", "Lu", "Lu", "La", "La", "La", "Bi", "Bi", "Bi", "La", "La", "Bi", "Bi", "Bi", "O", "O", "O", "O", "O", "O", "O", "O", "O", "O", "O", "O", "O", "O", "O", "O", "O", "O", "O", "O", "O", "O", "O", "O", "O", "O", "O", "O", "O", "O", "O", "O", "O", "O", "O", "O", "O", "O", "O", "Sc", "Sc", "Sc", "Sc", "Sc", "Sc", "Sc", "Sc", "Sc", "Sc", "Sc", "Sc", "Sc", "La", "La", "La", "La", "La", "La", "La", "La", "La", "La", "La", "La", "La"], "cell": [[5.733, 0.0, 0.0], [0.0, 5.733, 0.0], [0.0, 0.0, 49.928991]], "positions": [[1.081138, 1.78517, 49.285905], [1.081138, 1.78517, 7.943136], [1.081138, 1.78517, 16.529359], [3.88677, 1.038522, 9.028997], [3.88677, 1.038522, 17.61522], [1.84623, 4.694478, 49.486218], [1.84623, 4.694478, 8.143449], [1.84623, 4.694478, 16.729672], [4.651862, 3.94783, 9.229309], [4.651862, 3.94783, 17.815532], [0.634723, 0.215593, 2.146556], [0.634723, 0.215593, 10.732779], [0.634723, 0.215593, 19.319002], [2.132998, 3.078532, 2.146556], [2.132998, 3.078532, 10.732779], [2.132998, 3.078532, 19.319002], [1.081138, 1.78517, 4.936198], [1.081138, 1.78517, 13.522421], [1.081138, 1.78517, 22.108644], [3.88677, 1.038522, 3.850337], [3.88677, 1.038522, 12.43656], [3.88677, 1.038522, 21.022783], [1.84623, 4.694478, 4.735885], [1.84623, 4.694478, 13.322108], [1.84623, 4.694478, 21.908331], [4.651862, 3.94783, 3.650025], [4.651862, 3.94783, 12.236248], [4.651862, 3.94783, 20.822471], [5.098277, 5.517407, 6.439667], [5.098277, 5.517407, 15.02589], [3.600002, 2.654468, 6.439667], [3.600002, 2.654468, 15.02589], [3.600002, 2.654468, 23.612113], [-0.0, -0.0, 0.0], [-0.0, -0.0, 8.586223], [-0.0, -0.0, 17.172446], [2.8665, 2.8665, 8.586223], [2.8665, 2.8665, 17.172446], [-0.0, -0.0, 4.293111], [-0.0, -0.0, 12.879334], [-0.0, -0.0, 21.465557], [2.8665, 2.8665, 4.293111], [2.8665, 2.8665, 12.879334], [2.8665, 2.8665, 21.465557], [2.925871, 5.490999, 2.146556], [2.925871, 5.490999, 10.732779], [2.925871, 5.490999, 19.319002], [5.653285, 2.676708, 2.146556], [5.653285, 2.676708, 10.732779], [5.653285, 2.676708, 19.319002], [2.807129, 0.242001, 6.439667], [2.807129, 0.242001, 15.02589], [0.079715, 3.056292, 6.439667], [0.079715, 3.056292, 15.02589], [0.079715, 3.056292, 23.612113], [1.182107, 1.69116, 25.212787], [1.182107, 1.69116, 33.310288], [1.182107, 1.69116, 41.407789], [4.048607, 1.17534, 26.060189], [4.048607, 1.17534, 34.15769], [4.048607, 1.17534, 42.255191], [4.048607, 1.17534, 0.423701], [1.684393, 4.55766, 25.212787], [1.684393, 4.55766, 33.310288], [1.684393, 4.55766, 41.407789], [4.550893, 4.04184, 26.060189], [4.550893, 4.04184, 34.15769], [4.550893, 4.04184, 42.255191], [4.550893, 4.04184, 0.423701], [0.56364, 0.175148, 27.660863], [0.56364, 0.175148, 35.758364], [0.56364, 0.175148, 43.855865], [2.30286, 3.041648, 27.660863], [2.30286, 3.041648, 35.758364], [2.30286, 3.041648, 43.855865], [1.182107, 1.69116, 30.10894], [1.182107, 1.69116, 38.206441], [1.182107, 1.69116, 46.303942], [4.048607, 1.17534, 29.261537], [4.048607, 1.17534, 37.359038], [4.048607, 1.17534, 45.456539], [1.684393, 4.55766, 30.10894], [1.684393, 4.55766, 38.206441], [1.684393, 4.55766, 46.303942], [4.550893, 4.04184, 29.261537], [4.550893, 4.04184, 37.359038], [4.550893, 4.04184, 45.456539], [5.16936, 5.557852, 23.612113], [5.16936, 5.557852, 31.709614], [5.16936, 5.557852, 39.807115], [5.16936, 5.557852, 47.904616], [3.43014, 2.691352, 31.709614], [3.43014, 2.691352, 39.807115], [3.43014, 2.691352, 47.904616], [-0.0, -0.0, 25.636488], [-0.0, -0.0, 33.733989], [-0.0, -0.0, 41.83149], [2.8665, 2.8665, 25.636488], [2.8665, 2.8665, 33.733989], [2.8665, 2.8665, 41.83149], [2.8665, 2.8665, -0.0], [-0.0, -0.0, 29.685239], [-0.0, -0.0, 37.78274], [-0.0, -0.0, 45.880241], [2.8665, 2.8665, 29.685239], [2.8665, 2.8665, 37.78274], [2.8665, 2.8665, 45.880241], [2.921745, 5.503453, 27.660863], [2.921745, 5.503453, 35.758364], [2.921745, 5.503453, 43.855865], [5.677755, 2.636953, 27.660863], [5.677755, 2.636953, 35.758364], [5.677755, 2.636953, 43.855865], [2.811255, 0.229547, 23.612113], [2.811255, 0.229547, 31.709614], [2.811255, 0.229547, 39.807115], [2.811255, 0.229547, 47.904616], [0.055245, 3.096047, 31.709614], [0.055245, 3.096047, 39.807115], [0.055245, 3.096047, 47.904616]]}, "structure_after_relaxing_A": {"symbols": ["O", "O", "O", "O", "O", "O", "O", "O", "O", "O", "O", "O", "O", "O", "O", "O", "O", "O", "O", "O", "O", "O", "O", "O", "O", "O", "O", "O", "O", "O", "O", "O", "O", "Lu", "Lu", "Lu", "Lu", "Lu", "Lu", "Lu", "Lu", "Lu", "Lu", "Lu", "La", "La", "La", "Bi", "Bi", "Bi", "La", "La", "Bi", "Bi", "Bi", "O", "O", "O", "O", "O", "O", "O", "O", "O", "O", "O", "O", "O", "O", "O", "O", "O", "O", "O", "O", "O", "O", "O", "O", "O", "O", "O", "O", "O", "O", "O", "O", "O", "O", "O", "O", "O", "O", "O", "Sc", "Sc", "Sc", "Sc", "Sc", "Sc", "Sc", "Sc", "Sc", "Sc", "Sc", "Sc", "Sc", "La", "La", "La", "La", "La", "La", "La", "La", "La", "La", "La", "La", "La"], "cell": [[5.733, 0.0, 0.0], [0.0, 5.733, 0.0], [0.0, 0.0, 49.928991]], "positions": [[1.191181, 1.741731, 49.435829], [1.081138, 1.78517, 7.943136], [1.08307, 1.786011, 16.526715], [3.88677, 1.038522, 9.028997], [3.892013, 1.046965, 17.623707], [1.753331, 4.558539, 49.503102], [1.84623, 4.694478, 8.143449], [1.845956, 4.696506, 16.727543], [4.651862, 3.94783, 9.229309], [4.648982, 3.954372, 17.819896], [0.622238, 0.189516, 2.188363], [0.634723, 0.215593, 10.732779], [0.641657, 0.222148, 19.318226], [2.145145, 3.087117, 2.130457], [2.132998, 3.078532, 10.732779], [2.123114, 3.085988, 19.319501], [1.080482, 1.779399, 4.938751], [1.081138, 1.78517, 13.522421], [1.082198, 1.79279, 22.143207], [3.866547, 1.021997, 3.850986], [3.88677, 1.038522, 12.43656], [3.891335, 1.046322, 21.03402], [1.83161, 4.680195, 4.746336], [1.84623, 4.694478, 13.322108], [1.862983, 4.715263, 21.907486], [4.643536, 3.947679, 3.612783], [4.651862, 3.94783, 12.236248], [4.645767, 3.960391, 20.824743], [5.090126, 5.515923, 6.445601], [5.098277, 5.517407, 15.02589], [3.602873, 2.651727, 6.43341], [3.600002, 2.654468, 15.02589], [3.553864, 2.665196, 23.602591], [0.010044, 0.038766, 0.086392], [0.0, 0.0, 8.586223], [0.002537, 0.004369, 17.174302], [2.8665, 2.8665, 8.586223], [2.863002, 2.869248, 17.175043], [-0.013481, 0.000937, 4.309238], [0.0, 0.0, 12.879334], [0.013902, 0.006222, 21.458981], [2.863062, 2.862425, 4.280694], [2.8665, 2.8665, 12.879334], [2.853383, 2.87004, 21.468278], [2.915368, 5.491583, 2.141638], [2.925871, 5.490999, 10.732779], [2.933091, 5.495025, 19.326336], [5.653951, 2.712942, 2.097346], [5.653285, 2.676708, 10.732779], [5.642385, 2.685609, 19.32453], [2.800568, 0.242835, 6.438819], [2.807129, 0.242001, 15.02589], [0.083614, 3.053701, 6.440425], [0.079715, 3.056292, 15.02589], [0.064464, 3.028363, 23.681282], [1.125066, 1.744326, 25.192822], [1.182107, 1.69116, 33.310288], [1.18256, 1.695037, 41.408834], [4.0321, 1.173299, 26.067251], [4.048607, 1.17534, 34.15769], [4.048604, 1.17642, 42.25256], [3.87071, 1.092676, 0.429118], [1.750846, 4.617486, 25.286254], [1.684393, 4.55766, 33.310288], [1.686252, 4.560049, 41.408467], [4.540964, 4.05225, 26.110454], [4.550893, 4.04184, 34.15769], [4.555129, 4.043108, 42.249424], [4.595171, 3.933915, 0.569671], [0.554495, 0.188094, 27.651346], [0.56364, 0.175148, 35.758364], [0.565052, 0.179861, 43.851255], [2.309605, 3.012699, 27.656742], [2.30286, 3.041648, 35.758364], [2.31168, 3.047872, 43.856318], [1.180109, 1.688101, 30.107564], [1.182107, 1.69116, 38.206441], [1.192578, 1.696539, 46.289418], [4.048718, 1.169761, 29.27386], [4.048607, 1.17534, 37.359038], [4.05712, 1.188114, 45.458169], [1.687716, 4.556079, 30.097116], [1.684393, 4.55766, 38.206441], [1.684644, 4.561078, 46.292542], [4.555052, 4.032491, 29.273451], [4.550893, 4.04184, 37.359038], [4.556539, 4.048996, 45.443821], [5.139609, 5.552807, 23.602409], [5.171561, 5.554768, 31.709804], [5.16936, 5.557852, 39.807115], [5.154112, 5.535128, 47.893069], [3.427673, 2.688766, 31.711002], [3.43014, 2.691352, 39.807115], [3.451202, 2.713512, 47.92822], [-0.02314, -0.029135, 25.615843], [0.0, 0.0, 33.733989], [0.000442, 0.002308, 41.829575], [2.890565, 2.883976, 25.648089], [2.8665, 2.8665, 33.733989], [2.870019, 2.869349, 41.831513], [2.836643, 2.855246, 0.030392], [-0.002731, -0.006265, 29.684512], [0.0, 0.0, 37.78274], [0.001885, 0.008894, 45.873642], [2.868777, 2.860655, 29.687516], [2.8665, 2.8665, 37.78274], [2.878603, 2.87812, 45.883905], [2.909176, 5.499854, 27.666346], [2.921745, 5.503453, 35.758364], [2.922763, 5.510103, 43.856855], [5.67981, 2.619571, 27.675355], [5.677755, 2.636953, 35.758364], [5.687348, 2.643631, 43.849251], [2.819755, 0.233916, 23.614229], [2.812176, 0.226717, 31.708419], [2.811255, 0.229547, 39.807115], [2.814868, 0.250194, 47.903447], [0.05285, 3.092787, 31.709608], [0.055245, 3.096047, 39.807115], [0.069872, 3.118339, 47.867826]]}}, "run_times": ["r²SCAN relaxation of a strained layer in the DFT code, 4 runs (20 atoms): 45 to 116 s each on 16 vCPUs (AMD EPYC, Intel Xeon).", "r²SCAN bands and permittivity of a strained layer in the DFT code, 2 runs (20 atoms): 61 to 279 s each on 16 vCPUs (AMD EPYC, Intel Xeon).", "r²SCAN, HSE06, dielectric-dependent hybrid and spin–orbit levels of a strained layer in the DFT code, 2 runs (20 atoms): 133 to 246 s each on 16 vCPUs (AMD EPYC).", "r²SCAN relaxation of the superlattice (120 atoms): 419 s on 16 vCPUs (Intel Xeon)."]}